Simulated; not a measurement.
{"formula": "Zr6MoRh5", "space_group": "Cmmm", "property": "electric field gradients and quadrupole couplings", "method": {"name": "r²SCAN", "program": "dft", "known_error": "In our tests on 74 crystals, 83 quadrupole couplings of various elements lay typically 10% from the measured ones, and within 25% four times in five, though small ones can be far off."}, "notes": ["The gradients are for atoms at rest. Vzz is the tensor's principal value of largest size. A coupling is the size of eQVzz/h, for the isotope's tabulated quadrupole moment Q (Stone, IAEA, INDC(NDS)-0833, 2021). A site's number counts its element's sites in the structure's order."], "caution": "Some of these results are doubtful; see the notes after them.", "values": {"sites": {"Zr1": {"Vzz_1e21_V_per_m2": -1.42, "asymmetry": 0.18, "isotope": "91Zr", "quadrupole_coupling_size_MHz": 6.03, "highest_NQR_line_MHz": 1.8}, "Zr2": {"Vzz_1e21_V_per_m2": 0.86, "asymmetry": 0.6, "isotope": "91Zr", "quadrupole_coupling_size_MHz": 3.66, "highest_NQR_line_MHz": 1.03}, "Mo": {"Vzz_1e21_V_per_m2": -0.75, "asymmetry": 0.49, "Vzz_axis": "along c", "isotope": "95Mo", "quadrupole_coupling_size_MHz": 0.4, "highest_NQR_line_MHz": 0.115}, "Rh1": {"Vzz_1e21_V_per_m2": -5.24, "asymmetry": 0.02}, "Rh2": {"Vzz_1e21_V_per_m2": 2.25, "asymmetry": 0.04}, "Rh3": {"Vzz_1e21_V_per_m2": 0.63, "asymmetry": 0.48}}}, "structure": {"cell": {"a": 4.631, "b": 13.894, "c": 6.614}, "sites": [["Zr", "4k", 0, 0, 0.2498], ["Zr", "8n", 0, 0.3338, 0.2509], ["Mo", "2b", 0.5, 0, 0], ["Rh", "2c", 0.5, 0, 0.5], ["Rh", "4i", 0, 0.1682, 0], ["Rh", "4j", 0, 0.1671, 0.5]], "relaxed_in": "r²SCAN", "starting_structure": "a calculated one from the Alexandria database"}, "ground_state": {"method": "r²SCAN", "program": "dft", "energy_above_hull_meV_per_atom": 23, "magnetic_order": "none"}, "notes_on_the_results": {"notes": ["At Mo, a coarser mesh of k-points changes the gradient by 10%.", "By Löwdin's projections, Mo's d orbitals hold 5.66 electrons, and dxy + dx²−y² − (dxz + dyz)/2 − dz² is 0.00, with z along the axis of Vzz. These counts move charge from anions to cations, so they compare only between sites with like neighbours, and to about 0.03 electron. A positive imbalance makes Vzz more positive, but uneven p orbitals, which aren't counted, often outweigh it.", "At Zr1, Zr2, Rh1, Rh2 and Rh3, a coarser mesh of k-points may change the gradient by up to a quarter, or by 0.04 × 10²¹ V/m² where it is small."]}, "run_times": {"this_property": ["r²SCAN single point with electric field gradients, 2 runs (12 atoms): 16 s (432 k-points) and 27 s (900 k-points) on 16 vCPUs (AMD EPYC).", "r²SCAN single point (12 atoms, 432 k-points): 16 s on 16 vCPUs (AMD EPYC).", "Together these used 16 vCPU-minutes."]}}